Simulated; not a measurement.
{"formula": "Zn2Al2S5", "space_group": "P2_1", "property": "Seebeck coefficient against doping and temperature", "of": {"carriers": "electrons"}, "method": {"name": "Boltzmann equation at a constant relaxation time, on HSE06's bands with spin–orbit coupling, as our own script fitted them to its levels and r²SCAN's", "program": "The DFT code and BoltzTraP2 26.3.1", "known_error": "In our only tests with gaps over 1 eV in r²SCAN, on three oxides and TiCoSb, whose gaps reach 2.2 eV, it fell short of all 14 measured coefficients, typically by a third. Our checks add no k-points between the lines that a note describes, so a value can occasionally be off by several times what they show, above all where many bands cross near an edge, as in a supercell."}, "notes": ["Each mass is that of one parabolic band with as many electrons and the same conductivity or Seebeck coefficient.", "The values without an axis are for grains of all orientations side by side. In so low a symmetry the axes are the conductivity's principal ones, which are found anew at each doping and temperature.", "While one sign of carrier conducts, the coefficient depends on how the relaxation time changes with energy, and not on its length. The second set of values has scattering in proportion to the density of states, which in doped crystals missed measurements by more, nearly always falling short, and sometimes had the wrong sign.", "Doping only moves the Fermi level in the static crystal's bands, which is crude at 10²¹ per cm³. Phonon drag and polarons are left out, and whether the crystal can be so doped or so heated isn't calculated.", "The remaining notes are on the crystal's structure and ground state.", "The gap in r²SCAN is typically 20 to 30% too narrow, by our tests."], "values": {"net_doping_per_cm3": [1e+18, 1e+19, 1e+20, 1e+21], "seebeck_coefficient_microvolt_per_K": {"300 K": [-326, -147, -47, -52], "600 K": [-431, -243, -127, -91], "900 K": [-535, -344, -202, -116]}, "seebeck_coefficient_with_scattering_by_density_of_states_microvolt_per_K": {"300 K": [-280, -104, -5, -1], "600 K": [-367, -178, -27, 40], "900 K": [-431, -237, -68, 44]}, "seebeck_coefficient_by_axis_microvolt_per_K": {"best conducting": {"300 K": [-327, -147, -51, -49], "600 K": [-434, -246, -139, -85], "900 K": [-544, -354, -212, -109]}, "second": {"300 K": [-327, -148, -47, -56], "600 K": [-432, -243, -125, -98], "900 K": [-536, -345, -203, -125]}, "third": {"300 K": [-325, -145, -42, -54], "600 K": [-426, -237, -113, -92], "900 K": [-523, -332, -188, -118]}}, "conductivity_over_relaxation_time_1e18_per_ohm_m_s": {"300 K": [0.099, 0.96, 8.3, 50], "600 K": [0.091, 0.89, 7.4, 44], "900 K": [0.075, 0.73, 6.2, 38]}, "conductivity_over_relaxation_time_by_axis_1e18_per_ohm_m_s": {"best conducting": {"300 K": [0.11, 1.1, 9.1, 69], "600 K": [0.1, 0.99, 8.5, 58], "900 K": [0.085, 0.84, 7.3, 48]}, "second": {"300 K": [0.097, 0.94, 8.4, 46], "600 K": [0.09, 0.88, 7.4, 43], "900 K": [0.074, 0.72, 6.1, 38]}, "third": {"300 K": [0.092, 0.88, 7.4, 34], "600 K": [0.083, 0.81, 6.3, 32], "900 K": [0.065, 0.63, 5.1, 28]}}, "fermi_level_above_the_conduction_band_bottom_eV": {"300 K": [-0.03, 0.05, 0.25, 0.46], "600 K": [-0.12, 0.01, 0.21, 0.44], "900 K": [-0.26, -0.07, 0.14, 0.4]}, "conductivity_mass_in_electron_masses": {"300 K": [0.28, 0.29, 0.34, 0.57], "600 K": [0.31, 0.32, 0.38, 0.64], "900 K": [0.38, 0.39, 0.46, 0.74]}, "seebeck_mass_in_electron_masses": {"300 K": [0.27, 0.27, 0.34, 1.8], "600 K": [0.31, 0.32, 0.52, 1.6], "900 K": [0.46, 0.48, 0.7, 1.4]}, "highest_power_factor_over_relaxation_time_1e10_W_per_m_K2_s": {"300 K": 15, "600 K": 38, "900 K": 53}, "doping_at_that_power_factor_per_cm3": {"300 K": 6e+20, "600 K": 7e+20, "900 K": 8e+20}, "seebeck_coefficient_at_that_power_factor_microvolt_per_K": {"300 K": -70, "600 K": -104, "900 K": -128}, "with_a_coefficient_of_at_least_100_microvolt_per_K": {"highest_power_factor_over_relaxation_time_1e10_W_per_m_K2_s": {"300 K": 2.1}, "doping_at_that_power_factor_per_cm3": {"300 K": 2e+19}, "seebeck_coefficient_at_that_power_factor_microvolt_per_K": {"300 K": -118}}, "gap_of_these_bands_eV": 4.26}, "structure": {"cell": {"a": 6.508, "b": 6.148, "c": 9.895, "beta": 109.16}, "sites": [["Zn", "2a", 0.0304, 0, 0.3893], ["Zn", "2a", 0.2388, 0.9863, 0.8077], ["Al", "2a", 0.1614, 0.4996, -0.0001], ["Al", "2a", 0.3712, 0.4972, 0.3968], ["S", "2a", 0.0406, 0.6156, 0.4009], ["S", "2a", 0.1639, 0.1299, 0.0037], ["S", "2a", 0.2433, 0.6119, 0.8091], ["S", "2a", 0.3758, 0.1286, 0.4057], ["S", "2a", 0.4276, 0.6228, 0.1983]], "relaxed_in": "r²SCAN", "starting_structure": "a calculated one from the Materials Project"}, "ground_state": {"method": "r²SCAN", "program": "dft", "energy_above_hull_meV_per_atom": 15, "magnetic_order": "none"}, "notes_on_the_results": {"notes": ["The bands are r²SCAN's, corrected by a fit to HSE06's own levels at 36 k-points. Near the edges the fit misses a point that is left out of it by about 2 meV, on average.", "The bands have a gap of 4.26 eV, against a gap of 3.71 eV in r²SCAN with spin–orbit coupling.", "Within 0.3 eV of their bottom, the conduction bands have minima at Γ (one valley).", "The sums count the calculated bands' states within 1.2 eV of the band edges, with BoltzTraP2's limit on the Fermi function's argument (fd._FD_XMAX) set to 60. For the second set, our script finds the mean squared velocity at each energy in bins of 0.005 meV, on up to eight randomly shifted k-meshes.", "BoltzTraP2 interpolated the bands from 1,765 k-points that symmetry leaves distinct, and misses further points near the edges by about 1 meV. The crystal's lattice planes lie up to 9.3 Å apart, so each k-point near a band edge was put on a line of 16 across the zone, at right angles to those planes. As a check, the sums were repeated with lines of half as many, and with a Fourier series that is smoother from one line to the next, each time with other random shifts. That changes the given tables of Seebeck coefficients and conductivities by 2% or less, with a coefficient's size taken as at least 86 μV/K and at most 500.", "The highest power factor is sought among the dopings of 10¹⁷ to 10²¹ per cm³ that give the coefficient the carriers' own sign, and leave the Fermi level within 0.5 eV of the gap. At 300 K its coefficient is under 100 μV/K in size, so the carriers' own conduction of heat would leave a poor thermoelectric."]}, "run_times": {"this_property": ["r²SCAN+SOC single point with band energies, 6 runs (18 atoms, 24 k-points): from 14 s (bands at 6 k-points) to 58 s (bands at 65 k-points) on 16 vCPUs (AMD EPYC), summing to 3.6 min.", "Gaussian-process model of a hybrid's correction to the bands, 3 runs: 2 s each on 4 vCPUs (Intel Xeon), summing to 6 s.", "HSE06+SOC single point with band energies, 2 runs (18 atoms, 12 k-points, light settings): 3.7 min (bands at 12 k-points) and 5.7 min (bands at 18 k-points) on 16 vCPUs (AMD EPYC).", "r²SCAN+SOC single point with band energies, 14 runs (18 atoms, 24 k-points): from 1.9 min (bands at 114 k-points) to 4.2 min (bands at 115 k-points) on 16 vCPUs (Intel Xeon), summing to 36 min.", "BoltzTraP2, band interpolation and Boltzmann transport, 3 runs (18 atoms, 28 bands): from 36 s (889 irreducible k-points) to 88 s (1,765 irreducible k-points) on 4 vCPUs (Intel Xeon), summing to 2.7 min.", "BoltzTraP2, band interpolation and search for valleys (18 atoms, 28 bands, 168 irreducible k-points): 4 s on 4 vCPUs (Intel Xeon).", "Together these used 13 vCPU-hours."]}}